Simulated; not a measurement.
{"formula": "C12H22N6O10", "space_group": "P-1", "property": "refractive index and optical absorption", "method": {"name": "r²SCAN+rVV10 by independent particles, moved to HSE06's gap, without excitons, local fields, phonons or spin–orbit coupling", "program": "dft", "known_error": "In our tests on three crystals of molecules or rare-gas atoms the refractive index was 6 to 9% too high, partly because their relaxed cells are denser than the measured ones."}, "notes": ["Local fields, which are strong in a molecule or a molecular ion, would lower the index most along its bonds, and can halve the birefringence, though they hardly changed a carbonate's.", "The onsets rest on HSE06's gap, which is too narrow in such crystals, and leave out excitons, which lower a real edge and so take back much of that error, or reverse it. In our two tests, that gap lay 0.3 and 0.4 eV above the measured edge of absorption.", "Coordinates of k are in the reciprocal axes of the conventional cell.", "The remaining notes are on the crystal's structure and ground state.", "In a crystal of molecules, the gap in r²SCAN+rVV10 was typically 35 to 45% narrower than by G₀W₀ in our tests."], "structure": {"cell": {"a": 6.081, "b": 7.124, "c": 10.116, "alpha": 97.91, "beta": 96.54, "gamma": 90.49}, "sites": [["C", "2i", 0.0352, 0.1141, 0.1306], ["C", "2i", 0.1932, 0.966, 0.9299], ["C", "2i", 0.2553, 0.6706, 0.4811], ["C", "2i", 0.3841, 0.2465, 0.6287], ["C", "2i", 0.427, 0.6737, 0.2929], ["C", "2i", 0.444, 0.7496, 0.5601], ["H", "2i", 0.02, 0.6005, 0.2159], ["H", "2i", 0.0201, 0.2548, 0.1866], ["H", "2i", 0.0826, 0.3257, 0.9188], ["H", "2i", 0.1082, 0.6406, 0.5268], ["H", "2i", 0.1459, 0.0965, 0.4051], ["H", "2i", 0.2379, 0.2105, 0.6728], ["H", "2i", 0.2841, 1.0068, 0.8507], ["H", "2i", 0.2805, 0.5819, 0.8797], ["H", "2i", 0.323, 0.1943, 0.0632], ["H", "2i", 0.419, 0.6462, 0.1843], ["H", "2i", 0.4497, 0.78, 0.6686], ["O", "2i", 0.0221, 0.0278, 0.3425], ["O", "2i", 0.0967, 0.4227, 0.8608], ["O", "2i", 0.1357, 0.9936, 0.2225], ["O", "2i", 0.3192, 0.8242, 0.9922], ["O", "2i", 0.3899, 0.6901, 0.8843], ["N", "2i", 0.1754, 0.1266, 0.0284], ["N", "2i", 0.2467, 0.632, 0.3478], ["N", "2i", 0.3759, 0.209, 0.4954]], "relaxed_in": "r²SCAN+rVV10", "starting_structure": "a measured one from the Crystallography Open Database"}, "values": {"refractive_index_at_long_wavelengths": 1.65, "electronic_permittivity": 2.71, "refractive_index_at_589_nm": 1.67, "refractive_index_at_589_nm_by_polarisation": {"at 22° from b": 1.54, "at 34° from a": 1.68, "at 21° from c": 1.78}, "birefringence_at_long_wavelengths": 0.223, "birefringence_at_589_nm": 0.242, "abbe_number": 39, "onset_of_direct_absorption_at_1_per_μm_eV": 4.72, "onset_above_band_gap_eV": 0.47, "onset_of_direct_absorption_at_10_per_μm_eV": 5.53, "direct_absorption_at_589_nm_per_μm": 0, "efficiency_of_an_ideal_solar_cell_0.5_μm_thick_by_direct_absorption_percent": 0.0}, "ground_state": {"method": "r²SCAN+rVV10", "program": "dft", "energy_above_hull_meV_per_atom": 449, "magnetic_order": "none"}, "notes_on_the_results": {"notes": ["Every transition is moved up by 1.37 eV, which makes the least direct gap 4.27 eV, as in HSE06. That is also its band gap, to within 0.02 eV.", "The transition across r²SCAN+rVV10's least direct gap, at the zone-boundary point k = (0, 0.5, 0), is weak: its Kane energy 2|p|²/m is 0.03 eV, as a mean over polarisations. The first transition at that point whose mean Kane energy is 1 eV or more lies 1.62 eV higher.", "Direct absorption that is under 1 per μm, but can still matter in a thick piece, begins at the least direct gap of 4.27 eV.", "Some polarisation reaches 1 per μm at 4.27 eV, and each has done so by 4.72 eV. But they don't all reach it at once until 5.11 eV.", "Up to 11 eV, the mean ε₂, smoothed by 0.1 eV, has peaks of 2.4 at 5.8 eV, 2.5 at 7.5 eV and 2.5 at 8.6 eV.", "The remaining notes are on the crystal's structure and ground state.", "Its volume ends 6% smaller than in the measured structure from which it began. The calculation leaves out thermal and zero-point expansion."]}, "run_times": {"this_property": ["HSE06 single point with band energies (50 atoms, 24 k-points, bands at 4 k-points): 24 s on 32 vCPUs (Intel Xeon).", "r²SCAN+rVV10 single point with independent-particle optics (50 atoms, 40 k-points, 192 bands, k·p interpolation between the k-points): 83 s on 16 vCPUs (Intel Xeon).", "r²SCAN+rVV10 single point with independent-particle optics (50 atoms, 40 k-points, 1 k-point for the optics, 68 empty bands): 31 s on 16 vCPUs (Intel Xeon).", "Together these used 43 vCPU-minutes."]}}